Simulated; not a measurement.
{"property": "adsorption energy", "adsorbate": "GaMe3", "adsorbate_name": "trimethylgallium", "adsorbate_formula": "C3H9Ga", "surface": "a free monolayer of h-BN", "series": ["Adsorption of the compounds MMe3 on a free monolayer of h-BN, changing the central atom M", "Adsorption of GaMe3 on layered materials, changing the material"], "definition": "The energy of the slab with one adsorbate, less those of the relaxed clean slab and the free adsorbate, so that a negative one means binding. It has no zero-point, thermal or spin–orbit term.", "method": "Plane-wave PAW DFT, with a dipole correction and Gaussian smearing of 0.01 eV, extrapolated to none. r²SCAN+rVV10 relaxed the slabs at a cutoff of 570 eV with the Γ point. rev-vdW-DF2, RPBE-D3, HSE06-D3 and ωB97M-V are self-consistent single points on those structures, at 510 eV (570 for ωB97M-V). D3 is the dftd3 library's, with zero damping for RPBE and Becke–Johnson damping for HSE06. The free adsorbate is in a box, at Γ, relaxed from a conformer that the learned potential OrbMol chose. The DFT code's cutoffs are the middle of a smooth edge, and its single points have its search for lower electronic states. The slab's runs have no spin, and that with the adsorbate was tested for a magnetic state.", "slab": "The sheet has the bulk crystal's lattice, and one atom is held so that it can't drift. Its cell has 25 B and 25 N, and one adsorbate on one side, which is 0.74 per nm².", "search": "The learned potential PET-MAD with D3 and another learned potential proposed poses from 240 starts and 48 further moves. DFT took a few steps in 10 trials, and went on to relax 3. The search was for the whole molecule, and didn't look for its reactions, whose products may lie much lower. Starts were put in contact, so a barrier may lie between the gas and a structure here.", "known_errors": "Against 9 measured energies of hydrocarbons, N₂ and CO on graphite or graphene, r²SCAN+rVV10 passed our check. It missed them by 0.01 eV on average (3% of their mean), and changes between like cases by 0.02 eV (7%). The other methods' errors in the energies were 6% in rev-vdW-DF2 and 6% in RPBE-D3. None of those adsorbates had Ga, so this case counts as unchecked. In 76 adsorptions of molecules on silicon and, less often, its oxide and nitride, mostly weak ones, the mean differences from our values corrected to CCSD(T) were 8% (0.05 eV) for r²SCAN+rVV10, 10% for rev-vdW-DF2, 12% for ωB97M-V, 15% for RPBE-D3 and 17% for HSE06-D3. In 70 random cases, two searches that were at least as thorough as this one differed by over 0.05 eV in five (by up to 1.2 eV, or about 50%), and in a sixth only one of them found a minimum with the molecule whole. So a lower structure is missed in a few per cent or more. In 25 cases, 1.3 to 2 times the area moved the energy by 0.02 eV on average (1%), and 0.19 at most. In 27 cases on nine crystalline faces, a slab half as thick again moved it by 0.01 eV on average (1%) and 0.08 at most, but on rutile TiO₂(110) the thickness moved it by up to 0.3 eV (12%).", "adsorption_energy_eV": {"r²SCAN+rVV10": -0.53, "rev-vdW-DF2": -0.47, "RPBE-D3": -0.44, "HSE06-D3": -0.53, "ωB97M-V": -0.6}, "agreement": "The 5 functionals agree on the sign. They span 0.16 eV, or 30% of r²SCAN+rVV10's value.", "log10_of_the_desorption_rate_per_s": {"about": "Only an estimate, which takes the binding energy for the barrier. Its prefactor of 1e16 per second is assumed, and could be off by two or three powers of ten. Each 0.1 eV of error in the energy is about another, and r²SCAN+rVV10 mostly binds too strongly, so the true rate is probably higher, and may lie outside the range. A reaction may come first.", "150 °C": {"r²SCAN+rVV10": 10, "range_over_the_functionals": [9, 11]}, "300 °C": {"r²SCAN+rVV10": 11, "range_over_the_functionals": [11, 12]}}, "in_r²SCAN+rVV10": {"geometry": {"about": "A bond here is a distance within 0.4 Å of the sum of two covalent radii, or 0.3 Å with H.", "binding": "No atom of it is within bonding distance of the surface, and it has no ordinary hydrogen bond.", "pair_that_comes_nearest_to_a_bond_ang": {"adsorbate Ga to surface N": 2.9}, "height_of_its_lowest_Ga_over_the_outermost_B_and_N_ang": 3.01, "largest_move_in_the_slab_but_for_H_ang": {"N": 0.08}, "shortest_distance_to_its_periodic_images_ang": 8.06}, "parts_of_the_energy_eV": {"straining_the_slab": 0.03, "straining_the_adsorbate": 0.04, "joining_the_two_in_those_shapes": -0.6}, "rVV10's_term_within_the_whole_eV": -0.31, "bader_charges_e": {"net_on_the_adsorbate's_atoms": -0.02}, "dipole_of_the_free_adsorbate_debye": 0.0, "shift_of_the_vacuum_level_on_adsorption_eV": 0.13, "structure": {"about": "In Å, from the slab's nearest atom, with z along the outward normal.", "cell_ang": [[12.503, 0.0, 0.0], [-6.251, 10.828, 0.0], [0.0, 0.0, 21.0]], "adsorbate": ["Ga 0.00 0.00 2.90", "C -1.12 1.60 3.10", "H -1.28 1.75 4.18", "H -2.11 1.50 2.65", "H -0.65 2.51 2.72", "C 1.95 0.17 3.10", "H 2.35 1.08 2.64", "H 2.50 -0.69 2.72", "H 2.15 0.23 4.18", "C -0.83 -1.77 3.10", "H -0.88 -1.98 4.17", "H -1.85 -1.81 2.71", "H -0.24 -2.57 2.64"], "nearest_atoms_of_the_slab": ["N 0.00 0.00 0.00", "B -2.50 -1.44 -0.12", "B 2.50 -1.44 -0.12", "B 0.00 2.89 -0.12", "N -1.25 -2.17 -0.14", "N 2.50 0.00 -0.14", "N -1.25 2.17 -0.14", "B 1.26 0.72 -0.08", "B 0.00 -1.45 -0.08", "B -1.26 0.73 -0.08", "B 3.75 0.72 -0.13", "B -1.25 -3.61 -0.13", "B -2.50 2.89 -0.13", "N 1.25 2.17 -0.10", "N 1.25 -2.17 -0.10", "N -2.50 0.00 -0.10", "N 3.75 2.17 -0.11", "N 0.00 -4.33 -0.11", "N -3.75 2.17 -0.11", "B 2.50 2.89 -0.11", "B 1.25 -3.61 -0.11", "B -3.75 0.72 -0.11", "N -3.75 -2.17 -0.11", "N 3.75 -2.17 -0.11", "N 0.00 4.33 -0.11", "N -2.50 -4.33 -0.12", "N 5.00 0.00 -0.12", "N -2.50 4.33 -0.12"]}}, "orbital_levels_from_the_vacuum_eV": {"about": "A thin slab's edges differ from a thick crystal's, and may be those of either face. An empty level within 1.2 eV of the vacuum is left out.", "r²SCAN+rVV10": {"clean_slab_over_the_whole_zone": {"highest_filled": -6.03}, "free_adsorbate": {"highest_filled": -6.41}, "clean_slab_on_the_mesh": {"highest_filled": -6.44}, "with_the_adsorbate_on_the_mesh": {"highest_filled": -6.38, "shares_of_those_on_the_adsorbate": [0.91]}}, "HSE06": {"clean_slab_over_the_whole_zone": {"highest_filled": -6.57}, "free_adsorbate": {"highest_filled": -7.02}, "clean_slab_on_the_mesh": {"highest_filled": -7.0}, "with_the_adsorbate_on_the_mesh": {"highest_filled": -6.95, "shares_of_those_on_the_adsorbate": [0.92]}}}, "runs_below": "They are those on the slab with its adsorbate, and any that ran out of memory. The references' had like inputs, and are left out with their warnings. The first steps were stopped after six on purpose, which the DFT code can call a failure.", "run_times": ["relaxations with a learned potential, and not DFT (63 atoms): 20 s on one shared H100.", "search for poses with the learned potential PET-MAD-S 1.6.0 and D3 (63 atoms): 703 s on 16 vCPUs (Intel Xeon).", "r²SCAN+rVV10 first steps from several poses in the DFT code, 3 runs (63 atoms): 97 to 249 s each on 8 vCPUs (AMD EPYC).", "r²SCAN+rVV10 relaxation, 3 runs (63 atoms): 20 to 156 s each on 8 vCPUs (AMD EPYC).", "r²SCAN+rVV10 single point, 2 runs (63 atoms): 74 to 108 s each on 8 vCPUs (AMD EPYC).", "rev-vdW-DF2 and RPBE single points (63 atoms): 25 s on 8 vCPUs (AMD EPYC).", "HSE06 single point (63 atoms): 14 s on one H200.", "ωB97M-V single point (63 atoms): 12 s on one H200."]}